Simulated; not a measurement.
{"formula": "Cs2PaI4Cl2", "space_group": "C2/m", "property": "refractive index and optical absorption", "method": {"name": "r²SCAN+rVV10 by independent particles, moved to HSE06's gap, without excitons, local fields, phonons or spin–orbit coupling", "program": "dft", "known_error": "We have no test on magnets, and in our tests on 54 other crystals with direct gaps over 1.2 eV, it missed the refractive index measured below the gap by 3% on average."}, "notes": ["Spin–orbit coupling, which is left out, splits a partly filled f shell, and may change the gap and this spectrum markedly.", "The onsets share the error of HSE06's gap. We have no test on such magnets, and in our tests on four magnetic dioxides of actinides HSE06 missed the measured gap by 0.3 eV on average.", "Coordinates of k are in the reciprocal axes of the conventional cell.", "The remaining notes are on the crystal's structure and ground state.", "Few compounds of Pa have been made, so a missing competing phase is likelier than usual.", "A partly filled 5f shell has several states in r²SCAN, and a calculation can end in one that is up to 0.1 eV per atom above the lowest, with another gap and another ranking of the magnetic orders.", "r²SCAN puts the filled 5f levels of protactinium too high and the empty ones too low, so the real gap may be much wider than r²SCAN's, as it was by 1.5 to 2 eV in our tests of three dioxides.", "With spin–orbit coupling a gap in r²SCAN+rVV10 is usually too narrow, so it needn't be nearer the real one than the gap without.", "r²SCAN+rVV10 can choose the wrong magnetic order, or give one to a crystal that really has none."], "caution": "Some of these results are doubtful; see the notes after them.", "structure": {"cell": {"a": 13.462, "b": 8.423, "c": 6.688, "beta": 97.75}, "sites": [["Cs", "4i", 0.3418, 0, 0.7069], ["Pa", "2a", 0, 0, 0], ["I", "8j", 0.104, 0.2572, 0.7835], ["Cl", "4i", 0.1503, 0, 0.2887]], "relaxed_in": "r²SCAN+rVV10", "starting_structure": "a calculated one from the Alexandria database"}, "values": {"refractive_index_at_long_wavelengths": 1.81, "electronic_permittivity": 3.28, "refractive_index_at_589_nm": 1.85, "refractive_index_at_589_nm_by_polarisation": {"at 48° from c": 1.79, "at 40° from a": 1.86, "along b": 1.88}, "birefringence_at_long_wavelengths": 0.071, "birefringence_at_589_nm": 0.082, "abbe_number": 34, "onset_of_direct_absorption_at_1_per_μm_eV": 4.47, "onset_above_band_gap_eV": 1.24, "onset_of_direct_absorption_at_10_per_μm_eV": 5.51, "direct_absorption_at_589_nm_per_μm": 0, "efficiency_of_an_ideal_solar_cell_0.5_μm_thick_by_direct_absorption_percent": 0.1}, "ground_state": {"method": "r²SCAN+rVV10", "program": "dft", "energy_above_hull_meV_per_atom": 11, "magnetic_order": "ferromagnetic", "kind_of_order_is_decided_in_this_method": false}, "notes_on_the_results": {"notes": ["Every transition is moved up by 2.11 eV, which makes the least direct gap 3.23 eV, as in HSE06. That is also its band gap.", "The transition across r²SCAN+rVV10's least direct gap, at the zone-boundary point k = (0.5, 0.5, 0), is forbidden or nearly so: its Kane energy 2|p|²/m is under 0.01 eV. No transition at that point up to 3.0 eV higher has a mean Kane energy of 1 eV.", "Direct absorption that is under 1 per μm, but can still matter in a thick piece, begins at the least direct gap of 3.23 eV.", "Some polarisation reaches 1 per μm at 4.10 eV, and each has done so by 4.70 eV. But they don't all reach it at once until 5.24 eV.", "Up to 10 eV, the mean ε₂, smoothed by 0.1 eV, has peaks of 2.9 at 7.1 eV and 6.4 at 9.1 eV.", "The shift exceeds the gap that it corrects, so the strength of the absorption near the edge is uncertain. Where that absorption is strong, the index is uncertain too, even at long wavelengths. In a magnet one shift for all transitions is crude, and those within an ion's own shell, which colour many such crystals, are missing. With Pa, spin–orbit coupling could lower the edge by anything from almost nothing to about 1.2 eV, and no value from this spectrum is corrected for that. If p, d or f levels of Pa and I form a band edge, spin–orbit coupling mixes them, which can brighten a weak or forbidden transition, though not one that parity forbids, and can shrink the spread between polarisations. r²SCAN+rVV10 misplaces the f levels of Pa, so the transitions from or to them are unreliable.", "The remaining notes are on the crystal's structure and ground state.", "The ground state's moments on protactinium are the spins alone, without the orbital moments that spin–orbit coupling brings. The real moments on protactinium, and their order, may be quite different, or they may vanish.", "The magnetic order is undecided, since the lowest states are too close to rank with confidence.", "The gap depends on the order: in r²SCAN+rVV10 and on the same k-points, another state, with opposed spins and no net moment, has a gap that is 0.06 eV wider."]}, "run_times": {"this_property": ["HSE06 single point with band energies, 2 runs (9 atoms, 3×3×3 k-mesh, bands at 7 k-points, spin-polarised): 3.6 to 4.8 min each on 16 vCPUs.", "PBEsol+U single point, 2 runs (9 atoms, 9 k-points, spin-polarised): 15 to 22 s each on 4 vCPUs (Intel Xeon).", "PBEsol+U search for the lowest filling of the orbitals (9 atoms, 9 k-points, spin-polarised, light settings): 36 s on 4 vCPUs (Intel Xeon).", "r²SCAN+rVV10 single point with independent-particle optics, 2 runs (9 atoms, 144 k-points, spin-polarised): 90 s (1 k-point for the optics, 29 empty bands) and 12 min (75 empty bands, k·p interpolation between the k-points) on 16 vCPUs (Intel Xeon).", "Together these used 5.9 vCPU-hours."]}}